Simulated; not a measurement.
{"formula": "MgNiSb", "space_group": "Pnma", "property": "plasma frequency and Fermi velocity", "method": {"name": "r²SCAN", "program": "The DFT code and BoltzTraP2 26.3.1", "known_error": "In our tests on 28 metals, its plasma frequencies missed the measured ones by 13% in the median and were mostly too high, most of all in the magnets Fe and FeSn, at 1.7 and 2.6 times the measured."}, "notes": ["BoltzTraP2 interpolated the bands from 168 irreducible k-points. The sums over the Fermi surface are at 300 K, without spin–orbit coupling. The plasma frequency is Drude's, unscreened. All electrons are taken to have one mean free path λ, which isn't calculated. Correlations that make electrons heavier are left out."], "structure": {"cell": {"a": 7.421, "b": 4.188, "c": 7.015}, "sites": [["Mg", "4c", 0.0045, 0.25, 0.2099], ["Ni", "4c", 0.3968, 0.25, 0.9327], ["Sb", "4c", 0.2395, 0.25, 0.5962]], "relaxed_in": "r²SCAN", "starting_structure": "a calculated one from the Open Quantum Materials Database"}, "values": {"plasma_frequency_eV": 4.06, "rms_fermi_velocity_1e5_m_per_s": 4.97, "resistivity_times_mean_free_path_1e-16_ohm_m2": 15.3, "lowest_plasma_frequency_eV": 3.84, "highest_plasma_frequency_eV": 4.45, "resistivity_times_mean_free_path_along_best_axis_1e-16_ohm_m2": 12.4, "resistivity_times_mean_free_path_along_worst_axis_1e-16_ohm_m2": 17.6}, "ground_state": {"method": "r²SCAN", "program": "dft", "energy_above_hull_meV_per_atom": 108, "magnetic_order": "none"}, "notes_on_the_results": {"notes": ["The plasma frequency is 4.45 eV along b, 3.86 along c and 3.84 along a, with a root mean square of 4.06. On their own k-mesh, these sums have 0.46 states per eV and atom at the Fermi level.", "The resistivity times λ is 12.4 × 10⁻¹⁶ Ω m² along b, 17.0 along a and 17.6 along c, with a harmonic mean of 15.3.", "The remaining notes are on the crystal's structure and ground state.", "The crystal lies 108 meV per atom above another structure of this formula, one from the Materials Project in space group F-43m."]}, "run_times": {"this_property": ["r²SCAN single point with band energies, 3 runs (12 atoms, 224 k-points): from 9 s (bands at 72 k-points) to 28 s (bands at 320 k-points) on 16 vCPUs (Intel Xeon), summing to 57 s.", "BoltzTraP2, band interpolation and Boltzmann transport, 2 runs (12 atoms, 6 bands): 3 s (72 irreducible k-points) and 3 s (168 irreducible k-points) on 4 vCPUs (AMD EPYC).", "Together these used 16 vCPU-minutes."]}}